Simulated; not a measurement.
{"formula": "BaAu2BiSb", "space_group": "P4/nmm", "property": "orbital make-up of the electronic states", "method": {"name": "r²SCAN+rVV10, with Löwdin's projections of the states", "program": "our DFT code", "known_error": "In our tests on 61 crystals, our DFT code and VASP agreed within 0.05 eV on a centre and 1 point on a share nine times in ten, but another choice of orbitals often changes a share by 10 to 60% of itself, and typically moves a centre by 0.1 eV, or by 0.3 for an early metal's d and 0.7 for a metal's p."}, "notes": ["Our DFT code projects the states on free atoms' orbitals, made orthogonal by Löwdin's method, and our own script averages over energy, so counts and shares are approximate.", "A shell's centre is the mean energy of the middle 80% of its filled states, over all its element's atoms, and its marks are the means around their 10% and 90% points. Its count includes its share of the bonds, so a formally empty shell has one too.", "Energies are from the Fermi level, and states are counted down to −12 eV, or −17 for Ba 5p, Bi 6s, Bi 6p, Sb 5s and Sb 5p. A shell may have gaps between its marks, so its centre is a mean and needn't be a level. Weight in a distant band can pull a mark far out, and the centre too.", "Densities of states are of both spins, and are converged to about 5%, except beside narrow peaks and in dips. Those at the Fermi level are averaged over about 0.1 eV, so beside a steep edge they take in its tail.", "The rest of the states lies in shells that aren't named, such as most elements' outer s, or in no orbital, as between the atoms. Most metals' empty p shells aren't projected on, so their neighbours' counts and shares take in part of that weight.", "The empty d shell of Ba is projected on for the shares, and not for the counts.", "The d shell of Ba is wide enough to take in part of the neighbours' states, so its weight at the Fermi level can be too high.", "These states are calculated without spin–orbit coupling, which would split Au 5d, Ba 5p, Bi 6p and Sb 5p."], "caution": "The crystal's structure or ground state is in some doubt; see the notes after the results.", "values": {"filled_shells": {"Ba 5p": {"electrons_per_atom": 6.0, "centre_eV": -13.94, "lower_mark_eV": -14.1, "upper_mark_eV": -13.5}, "Au 5d": {"electrons_per_atom": 9.7, "centre_eV": -4.78, "lower_mark_eV": -5.7, "upper_mark_eV": -3.3}, "Bi 6s": {"electrons_per_atom": 1.9, "centre_eV": -11.07, "lower_mark_eV": -12.6, "upper_mark_eV": -4.9}, "Bi 6p": {"electrons_per_atom": 3.6, "centre_eV": -3.08, "lower_mark_eV": -6.6, "upper_mark_eV": -0.6}, "Sb 5s": {"electrons_per_atom": 1.8, "centre_eV": -9.72, "lower_mark_eV": -10.8, "upper_mark_eV": -3.3}, "Sb 5p": {"electrons_per_atom": 4.0, "centre_eV": -3.29, "lower_mark_eV": -6.2, "upper_mark_eV": -0.6}}, "states_at_the_fermi_level_per_eV_per_atom": 0.39, "mean_states_per_eV_per_atom_in_ranges_from_the_fermi_level": {"−1.5 to 0 eV": 0.45, "−0.3 to 0 eV": 0.38, "0 to 0.3 eV": 0.32, "0 to 1.5 eV": 0.26}, "shares_at_the_fermi_level_percent": {"Bi 6p": 29, "Sb 5p": 29, "Ba 5d": 15, "Au 5d": 14, "Bi 6s": 2, "Sb 5s": 1, "the rest": 11}, "states_at_the_fermi_level_per_eV_per_atom_of_its_element": {"Ba 5d": 0.28, "Au 5d": 0.13, "Bi 6s": 0.036, "Bi 6p": 0.57, "Sb 5s": 0.017, "Sb 5p": 0.55}}, "structure": {"origin_choice": 2, "cell": {"a": 4.908, "c": 11.358}, "sites": [["Ba", "2c", 0.25, 0.25, 0.2299], ["Au", "2a", 0.75, 0.25, 0], ["Au", "2c", 0.25, 0.25, 0.644], ["Bi", "2b", 0.75, 0.25, 0.5], ["Sb", "2c", 0.25, 0.25, 0.8785]], "relaxed_in": "r²SCAN+rVV10", "starting_structure": "a calculated one from the Open Quantum Materials Database"}, "ground_state": {"method": "r²SCAN+rVV10", "program": "our DFT code", "energy_above_hull_meV_per_atom": 5, "magnetic_order": "none"}, "notes_on_the_results": {"notes": ["Within 1.5 eV of the Fermi level the density of states, per eV and atom and averaged over about 0.1 eV, is highest (0.63) at the upper end of that range. Within 1.5 eV of the Fermi level it is lowest (0.18) at +0.95 eV.", "The remaining notes are on the crystal's structure and ground state.", "The crystal lies 5 meV per atom above another structure of this formula, one from OQMD in space group P2_1/m."]}, "run_times": {"this_property": ["Our DFT code, r²SCAN+rVV10 single point with density of states, 2 runs (10 atoms, 147 k-points, 1,176-point k-mesh for the density of states): 20 to 27 s each on 16 vCPUs (AMD EPYC).", "Of these, the runs added for the analysis of the shells (methods run: r²SCAN+rVV10) used 5.3 vCPU-minutes.", "Of these, the runs added for the analysis of the Fermi level (methods run: r²SCAN+rVV10) used 7.2 vCPU-minutes.", "A calculation may also rest on runs that weren't added for it."]}}